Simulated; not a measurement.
{"formula": "Au3Bi4", "space_group": "C2/m", "property": "optical response and colour of a metal", "method": {"name": "r²SCAN+rVV10", "program": "dft", "known_error": "In our tests on 21 metals, its reflectance near 633 nm missed the measured one by 4 percentage points in the median, but by 19 to 28 in copper, TiN and AuAl₂, and in an earlier test by 38 in VN."}, "notes": ["The spectrum is that of independent particles, without local fields or spin–orbit coupling. The free electrons' damping isn't calculated, but taken as 0.1 eV. The transitions between bands are smeared by 0.1 eV, and their lifetimes, which would smooth peaks and dips, are left out.", "A reflectance is a flat surface's at normal incidence, and the colour is that of its mirror reflection in daylight. They and ε are means over polarisations. The film is free-standing and has that mean ε, and the sunlight is AM1.5G. The sphere is far smaller than the wavelength, and a value for a range is a mean over photon energy.", "r²SCAN+rVV10 puts the filled d bands of Au too high, so any transitions from them begin too low, in a true metal by some tenths of an eV. Local fields would change ε most for light polarised perpendicular to its layers.", "The lowest plasmon is taken as the first energy at which ε₁ rises through zero with an ε₂ under 2, or under 5 if that zero is sharp. The strongest peak of energy loss can lie far higher. Over 8 eV ε₁ often grazes zero, so the plasmon can be many eV wide, and another zero could have counted. Its energy hasn't been tested against measurement."], "structure": {"cell": {"a": 7.376, "b": 4.238, "c": 12.105, "beta": 101.26}, "sites": [["Au", "2a", 0, 0, 0], ["Au", "4i", 0.1488, 0, 0.4454], ["Bi", "4i", 0.2931, 0, 0.8769], ["Bi", "4i", 0.4443, 0, 0.3281]], "relaxed_in": "r²SCAN+rVV10", "starting_structure": "a calculated one from the Alexandria database"}, "values": {"unscreened_plasma_energy_of_free_electrons_eV": 6.6, "least_unscreened_plasma_energy_over_polarisations_eV": 6.09, "polarisation_of_plasmon_and_onset": "in the direction in which the crystal conducts best", "lowest_plasmon_eV": 10.66, "interband_onset_eV": null, "reflectance_percent": {"450 nm": 78, "550 nm": 80, "633 nm": 78, "650 nm": 78}, "permittivity_at_633_nm": {"ε1": -25, "ε2": 25}, "interband_ε2": {"0.5 eV": 131, "0.75 eV": 85, "1 eV": 64, "1.25 eV": 48, "1.5 eV": 34, "2 eV": 23, "3 eV": 7.3, "5 eV": 3.6}, "plasmonic_quality_−ε1/ε2_at_633_nm": 1.0, "colour_CIELAB": {"L*": 92, "a*": -1, "b*": 1, "C*": 2}, "sunlight_absorbed_by_an_opaque_piece_percent": 19, "daylight_through_a_10_nm_film_percent": 16, "width_of_hyperbolic_range_eV": 0.0, "absorption_of_a_small_sphere_in_water_um2_per_um3": {"400 to 700 nm": 9.3, "700 to 1350 nm": 2.1}, "mean_interband_ε2_from_800_to_2500_nm": 66}, "ground_state": {"method": "r²SCAN+rVV10", "program": "dft", "energy_above_hull_meV_per_atom": 23, "magnetic_order": "none"}, "notes_on_the_results": {"notes": ["The free electrons' plasma energy is 6.60 eV (6.8 at 3° from a, 6.8 along b and 6.1 nearly perpendicular to the ab plane). The plasmon is given for light polarised in the direction in which the crystal conducts best. With the transitions between bands, the lowest plasmon lies at 10.66 eV, where that polarisation's ε₁ rises through zero and ε₂, with the free electrons' part, is 1.3.", "Up to 8 eV, the mean ε₂ of the transitions between bands has a local peak of 4.6 at 6.3 eV. For light polarised in the direction in which the crystal conducts best, the ε₂ of the transitions between bands is already over 1 at 0.3 eV, the lowest energy that is looked at, so no onset is given. A clear window, in which it stays under 1 just above the plasmon, is looked for only where the plasmon lies under 5 eV.", "At 633 nm, depending on the polarisation, the reflectance runs from 75 to 80%, a contrast of 5 points.", "Between 0.5 and 5 eV, a small sphere of it in water absorbs with its most prominent peak at 4.80 eV, where its cross-section for each volume is 150 μm² per μm³ and ε is −3.1 + 2.9i for the polarisation that absorbs most. The sphere's plasmon needs ε₁ near −3.5 and a small ε₂.", "The remaining notes are on the crystal's structure and ground state.", "The crystal's structure is within 0.1 Å of space group R-3m."]}, "run_times": {"this_property": ["r²SCAN+rVV10 single point with independent-particle optics (7 atoms, 300 k-points, 150-point k-mesh for the optics, 112 bands, k·p interpolation between the k-points): 82 s on 4 vCPUs (AMD EPYC)."]}}